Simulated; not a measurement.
{"formula": "HoMn6Ge6", "space_group": "P6/mmm", "property": "plasma frequency and Fermi velocity", "method": {"name": "r²SCAN", "program": "Our DFT code and BoltzTraP2 26.3.1", "known_error": "In our tests on 28 metals, its plasma frequencies missed the measured ones by 13% in the median and were mostly too high, most of all in the magnets Fe and FeSn, at 1.7 and 2.6 times the measured."}, "notes": ["BoltzTraP2 interpolated the bands from 325 irreducible k-points. The sums over the Fermi surface are at 300 K, without spin–orbit coupling. The plasma frequency is Drude's, unscreened. All electrons are taken to have one mean free path λ, which isn't calculated. Correlations that make electrons heavier are left out.", "These are the figures of the magnetic order that is given, and can change much with that order.", "The remaining notes are on the crystal's structure and ground state.", "Ho is calculated as trivalent, with its 4f electrons held in the core, so their moment and levels are left out. Its PAW file is pslibrary's, regenerated with an added f projector that was set by agreement with VASP.", "r²SCAN can give a metal moments that are too large, or that the real one lacks, and can choose the wrong order."], "structure": {"cell": {"a": 5.173, "c": 8.132}, "sites": [["Ho", "1a", 0, 0, 0], ["Mn", "6i", 0.5, 0, 0.2513], ["Ge", "2c", "1/3", "2/3", 0], ["Ge", "2d", "1/3", "2/3", 0.5], ["Ge", "2e", 0, 0, 0.344]], "relaxed_in": "r²SCAN", "starting_structure": "a calculated one from the Materials Project"}, "values": {"plasma_frequency_eV": 2.05, "rms_fermi_velocity_1e5_m_per_s": 3.22, "resistivity_times_mean_free_path_1e-16_ohm_m2": 39.2, "lowest_plasma_frequency_eV": 1.25, "highest_plasma_frequency_eV": 2.35, "resistivity_times_mean_free_path_along_best_axis_1e-16_ohm_m2": 30.4, "resistivity_times_mean_free_path_along_worst_axis_1e-16_ohm_m2": 92.7}, "ground_state": {"method": "r²SCAN", "program": "our DFT code", "energy_above_hull_meV_per_atom": 23, "magnetic_order_without_4f_moments": "antiferromagnetic"}, "notes_on_the_results": {"notes": ["The plasma frequency is 2.35 eV in the ab plane and 1.25 along c, with a root mean square of 2.05. On their own k-mesh, these sums have 0.23 states per eV and atom at the Fermi level.", "The resistivity times λ is 30.4 × 10⁻¹⁶ Ω m² in the ab plane and 92.7 along c, with a harmonic mean of 39.2."]}, "run_times": {"this_property": ["Our DFT code, r²SCAN single point with band energies, 7 runs (26 atoms, 300 k-points, spin-polarised): from 33 s (bands at 24 k-points) to 3.4 min (bands at 320 k-points) on 16 vCPUs (AMD EPYC), summing to 14 min.", "BoltzTraP2, band interpolation and Boltzmann transport, 4 runs (26 atoms): from 3 s (20 bands, 24 irreducible k-points) to 7 s (18 bands, 325 irreducible k-points) on 4 vCPUs (AMD EPYC), summing to 19 s.", "Together these used 3.8 vCPU-hours."]}}